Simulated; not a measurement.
{"formula": "GeI3Cl", "space_group": "Pmn2_1", "property": "electric field gradients and quadrupole couplings", "method": {"name": "r²SCAN+rVV10", "program": "dft", "known_error": "In our tests on 74 crystals, 83 quadrupole couplings of various elements lay typically 10% from the measured ones, and within 25% four times in five, though small ones can be far off."}, "notes": ["The gradients are for atoms at rest. Vzz is the tensor's principal value of largest size. A coupling is the size of eQVzz/h, for the isotope's tabulated quadrupole moment Q (Stone, IAEA, INDC(NDS)-0833, 2021). A site's number counts its element's sites in the structure's order.", "Spin–orbit coupling is left out, which can move the gradients at and beside I. In our tests it moved some heavy elements' by next to nothing, and Bi's in Bi₂Se₃ by over half.", "The remaining notes are on the crystal's structure and ground state.", "In a crystal of molecules, the gap in r²SCAN+rVV10 was typically 35 to 45% narrower than by G₀W₀ in our tests."], "structure": {"cell": {"a": 9.742, "b": 6.896, "c": 6.298}, "sites": [["Ge", "2a", 0, 0.1248, 0], ["I", "2a", 0, 0.77, 0.0895], ["I", "4b", 0.2135, 0.2763, 0.1481], ["Cl", "2a", 0, 0.1678, 0.6622]], "relaxed_in": "r²SCAN+rVV10", "starting_structure": "a calculated one from the Open Quantum Materials Database"}, "values": {"sites": {"Ge": {"Vzz_1e21_V_per_m2": 1.13, "asymmetry": 0.32, "isotope": "73Ge", "quadrupole_coupling_size_MHz": 5.35, "highest_NQR_line_MHz": 0.884}, "I1": {"Vzz_1e21_V_per_m2": 90.9, "asymmetry": 0.08, "isotope": "127I", "quadrupole_coupling_size_MHz": 1512, "highest_NQR_line_MHz": 453}, "I2": {"Vzz_1e21_V_per_m2": 90.7, "asymmetry": 0.03, "isotope": "127I", "quadrupole_coupling_size_MHz": 1509, "highest_NQR_line_MHz": 453}, "Cl": {"Vzz_1e21_V_per_m2": 25.0, "asymmetry": 0.05, "Vzz_axis": "towards a neighbouring Ge", "isotope": "35Cl", "quadrupole_coupling_size_MHz": 49.3, "highest_NQR_line_MHz": 24.7}}}, "ground_state": {"method": "r²SCAN+rVV10", "program": "dft", "energy_above_hull_meV_per_atom": 30, "magnetic_order": "none"}, "notes_on_the_results": {"notes": ["Among the atoms of Cl, Vzz lies along 2 different directions.", "By Löwdin's projections, Cl's p orbital along the axis of Vzz holds 1.49 electrons, and the two across it 1.92 each on average. These counts move charge from anions to cations, so they compare only between sites with like neighbours, and to about 0.03 electron. In our tests such counts followed large changes of a gradient, but not always those of about 10%.", "The remaining notes are on the crystal's structure and ground state.", "The crystal's relaxation began in space group P2_1 with 10 atoms in the primitive cell, and ended within 0.03 Å of the higher symmetry of space group Pmn2_1."]}, "run_times": {"this_property": ["r²SCAN+rVV10 single point with electric field gradients (10 atoms, 96 k-points): 11 s on 16 vCPUs (Intel Xeon).", "r²SCAN+rVV10 single point (10 atoms, 96 k-points): 26 s on 16 vCPUs (Intel Xeon).", "Together these used 9.9 vCPU-minutes."]}}